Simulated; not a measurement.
{"series": "Core levels after adsorption of C4F6 on hydroxylated amorphous oxides", "what_changes": "the oxide", "about": "These values are gathered from the members' own records, and the series may have further members that aren't given here. A pair of members is compared in the methods that have both. The methods disagree on it if two put it in opposite orders, each by more than any stated margin, and it's otherwise too close to tell if one is within that margin. Signs are counted likewise. A percentage is null where the mean size is within the margin. Agreement between methods doesn't show that they're right.", "quantities": [{"quantity": "F 1s binding energy from the clean face's vacuum level, in eV", "methods_and_checks": ["Plane-wave PAW DFT in VASP 6.6.1, as the difference of total energies with and without a core hole, corrected on a surface for the hole's periodic images. Each functional takes the same structure, which r²SCAN+rVV10 in our DFT code relaxed, mostly from a learned potential's proposal. Each element's binding energies are tied to one measured line, so the functionals' agreement on their size shows little, and it's their changes between members that test them. The runs have a frozen core, and on our test molecules r²SCAN's 2p shifts of Al, Si, P and S were on average 6 to 7% larger than all-electron PySCF's, by up to 0.6 eV, and some metals' were off by as large a share or more. A small shift whose initial- and final-state parts nearly cancel can be off by a larger one. A member with unlike atoms of an element gives the sort that its note names. Unless the quantity names an element, that atom can be of another element from one member to the next, as the one that binds comes first. Outside metals each face has its own zero, its vacuum level, so a change of binding energy between faces includes that of their potentials, and spectra wouldn't show it as it stands. Members can differ in their site and coverage, and their own records have the known errors."], "members": [{"member": "amorphous Al₂O₃ with 7.2 OH per nm²", "note": "1s of F in C4F6 (which has no bond to the surface), bonded to C; the mean of 2 at 692.46 and 4 at 693.50 in r²SCAN; its sort is unchecked against measurements", "r²SCAN": 693.15, "HSE06": 693.18, "PBEsol": 693.02}, {"member": "amorphous SiO₂ with 4.1 OH per nm²", "note": "1s of F in C4F6 (which has no bond to the surface), bonded to C; the mean of 2 at 693.05 and 4 at 693.99 in r²SCAN; its sort is unchecked against measurements", "r²SCAN": 693.68, "HSE06": 693.71, "PBEsol": 693.58}], "agreement": {"margin": 0.1, "all methods": {"on_each_member's_sign": {"agree": 2, "disagree": 0}, "on_each_pair's_order": {"agree": 1, "disagree": 0}}, "HSE06 against r²SCAN": {"on_each_member's_sign": {"agree": 2, "disagree": 0}, "on_each_pair's_order": {"agree": 1, "disagree": 0}, "mean_difference": 0.03, "mean_absolute_difference_as_percent_of_the_mean_size": 0.0, "mean_absolute_difference_in_changes_between_members_as_percent_of_their_mean_size": 0.0}, "PBEsol against r²SCAN": {"on_each_member's_sign": {"agree": 2, "disagree": 0}, "on_each_pair's_order": {"agree": 1, "disagree": 0}, "mean_difference": -0.115, "mean_absolute_difference_as_percent_of_the_mean_size": 0.0, "mean_absolute_difference_in_changes_between_members_as_percent_of_their_mean_size": 5.7}}}, {"quantity": "shift from free C4F6's F bonded to C, in eV", "methods_and_checks": ["Plane-wave PAW DFT in VASP 6.6.1, as the difference of total energies with and without a core hole, corrected on a surface for the hole's periodic images. Each functional takes the same structure, which r²SCAN+rVV10 in our DFT code relaxed, mostly from a learned potential's proposal. Each element's binding energies are tied to one measured line, so the functionals' agreement on their size shows little, and it's their changes between members that test them. The runs have a frozen core, and on our test molecules r²SCAN's 2p shifts of Al, Si, P and S were on average 6 to 7% larger than all-electron PySCF's, by up to 0.6 eV, and some metals' were off by as large a share or more. A small shift whose initial- and final-state parts nearly cancel can be off by a larger one. A member with unlike atoms of an element gives the sort that its note names. Unless the quantity names an element, that atom can be of another element from one member to the next, as the one that binds comes first. Outside metals each face has its own zero, its vacuum level, so a change of binding energy between faces includes that of their potentials, and spectra wouldn't show it as it stands. Members can differ in their site and coverage, and their own records have the known errors."], "members": [{"member": "amorphous Al₂O₃ with 7.2 OH per nm²", "note": "1s of F in C4F6 (which has no bond to the surface), bonded to C; the mean of 2 at -1.26 and 4 at -1.28 in r²SCAN; counted from free C4F6's F bonded to C (the mean of 2 such atoms, at 693.71 eV in r²SCAN) and free C4F6's F bonded to C (the mean of 4 such atoms, at 694.78 eV in r²SCAN); its sort is unchecked against measurements", "r²SCAN": -1.27, "HSE06": -1.3, "PBEsol": -1.38}, {"member": "amorphous SiO₂ with 4.1 OH per nm²", "note": "1s of F in C4F6 (which has no bond to the surface), bonded to C; the mean of 2 at -0.67 and 4 at -0.78 in r²SCAN; counted from free C4F6's F bonded to C (the mean of 2 such atoms, at 693.71 eV in r²SCAN) and free C4F6's F bonded to C (the mean of 4 such atoms, at 694.78 eV in r²SCAN); its sort is unchecked against measurements", "r²SCAN": -0.75, "HSE06": -0.76, "PBEsol": -0.82}], "agreement": {"margin": 0.1, "all methods": {"on_each_member's_sign": {"agree": 2, "disagree": 0}, "on_each_pair's_order": {"agree": 1, "disagree": 0}}, "HSE06 against r²SCAN": {"on_each_member's_sign": {"agree": 2, "disagree": 0}, "on_each_pair's_order": {"agree": 1, "disagree": 0}, "mean_difference": -0.02, "mean_absolute_difference_as_percent_of_the_mean_size": 2.0, "mean_absolute_difference_in_changes_between_members_as_percent_of_their_mean_size": 3.8}, "PBEsol against r²SCAN": {"on_each_member's_sign": {"agree": 2, "disagree": 0}, "on_each_pair's_order": {"agree": 1, "disagree": 0}, "mean_difference": -0.09, "mean_absolute_difference_as_percent_of_the_mean_size": 8.9, "mean_absolute_difference_in_changes_between_members_as_percent_of_their_mean_size": 7.7}}}, {"quantity": "C 1s binding energy from the clean face's vacuum level, in eV", "methods_and_checks": ["Plane-wave PAW DFT in VASP 6.6.1, as the difference of total energies with and without a core hole, corrected on a surface for the hole's periodic images. Each functional takes the same structure, which r²SCAN+rVV10 in our DFT code relaxed, mostly from a learned potential's proposal. Each element's binding energies are tied to one measured line, so the functionals' agreement on their size shows little, and it's their changes between members that test them. The runs have a frozen core, and on our test molecules r²SCAN's 2p shifts of Al, Si, P and S were on average 6 to 7% larger than all-electron PySCF's, by up to 0.6 eV, and some metals' were off by as large a share or more. A small shift whose initial- and final-state parts nearly cancel can be off by a larger one. A member with unlike atoms of an element gives the sort that its note names. Unless the quantity names an element, that atom can be of another element from one member to the next, as the one that binds comes first. Outside metals each face has its own zero, its vacuum level, so a change of binding energy between faces includes that of their potentials, and spectra wouldn't show it as it stands. Members can differ in their site and coverage, and their own records have the known errors."], "members": [{"member": "amorphous Al₂O₃ with 7.2 OH per nm²", "note": "1s of C in C4F6 (which has no bond to the surface), bonded to 2 F and C; its sort is unchecked against measurements", "r²SCAN": 295.17, "HSE06": 295.36, "PBEsol": 294.95}, {"member": "amorphous SiO₂ with 4.1 OH per nm²", "note": "1s of C in C4F6 (which has no bond to the surface), bonded to 2 F and C; its sort is unchecked against measurements", "r²SCAN": 295.46, "HSE06": 295.64, "PBEsol": 295.27}], "agreement": {"margin": 0.1, "all methods": {"on_each_member's_sign": {"agree": 2, "disagree": 0}, "on_each_pair's_order": {"agree": 1, "disagree": 0}}, "HSE06 against r²SCAN": {"on_each_member's_sign": {"agree": 2, "disagree": 0}, "on_each_pair's_order": {"agree": 1, "disagree": 0}, "mean_difference": 0.185, "mean_absolute_difference_as_percent_of_the_mean_size": 0.1, "mean_absolute_difference_in_changes_between_members_as_percent_of_their_mean_size": 3.4}, "PBEsol against r²SCAN": {"on_each_member's_sign": {"agree": 2, "disagree": 0}, "on_each_pair's_order": {"agree": 1, "disagree": 0}, "mean_difference": -0.205, "mean_absolute_difference_as_percent_of_the_mean_size": 0.1, "mean_absolute_difference_in_changes_between_members_as_percent_of_their_mean_size": 10.3}}}, {"quantity": "shift from free C4F6's C bonded to 2 F and C, in eV", "methods_and_checks": ["Plane-wave PAW DFT in VASP 6.6.1, as the difference of total energies with and without a core hole, corrected on a surface for the hole's periodic images. Each functional takes the same structure, which r²SCAN+rVV10 in our DFT code relaxed, mostly from a learned potential's proposal. Each element's binding energies are tied to one measured line, so the functionals' agreement on their size shows little, and it's their changes between members that test them. The runs have a frozen core, and on our test molecules r²SCAN's 2p shifts of Al, Si, P and S were on average 6 to 7% larger than all-electron PySCF's, by up to 0.6 eV, and some metals' were off by as large a share or more. A small shift whose initial- and final-state parts nearly cancel can be off by a larger one. A member with unlike atoms of an element gives the sort that its note names. Unless the quantity names an element, that atom can be of another element from one member to the next, as the one that binds comes first. Outside metals each face has its own zero, its vacuum level, so a change of binding energy between faces includes that of their potentials, and spectra wouldn't show it as it stands. Members can differ in their site and coverage, and their own records have the known errors."], "members": [{"member": "amorphous Al₂O₃ with 7.2 OH per nm²", "note": "1s of C in C4F6 (which has no bond to the surface), bonded to 2 F and C; counted from free C4F6's C bonded to 2 F and C; its sort is unchecked against measurements", "r²SCAN": -0.92, "HSE06": -0.91, "PBEsol": -1.01}, {"member": "amorphous SiO₂ with 4.1 OH per nm²", "note": "1s of C in C4F6 (which has no bond to the surface), bonded to 2 F and C; counted from free C4F6's C bonded to 2 F and C; its sort is unchecked against measurements", "r²SCAN": -0.63, "HSE06": -0.63, "PBEsol": -0.7}], "agreement": {"margin": 0.1, "all methods": {"on_each_member's_sign": {"agree": 2, "disagree": 0}, "on_each_pair's_order": {"agree": 1, "disagree": 0}}, "HSE06 against r²SCAN": {"on_each_member's_sign": {"agree": 2, "disagree": 0}, "on_each_pair's_order": {"agree": 1, "disagree": 0}, "mean_difference": 0.005, "mean_absolute_difference_as_percent_of_the_mean_size": 0.6, "mean_absolute_difference_in_changes_between_members_as_percent_of_their_mean_size": 3.4}, "PBEsol against r²SCAN": {"on_each_member's_sign": {"agree": 2, "disagree": 0}, "on_each_pair's_order": {"agree": 1, "disagree": 0}, "mean_difference": -0.08, "mean_absolute_difference_as_percent_of_the_mean_size": 10.3, "mean_absolute_difference_in_changes_between_members_as_percent_of_their_mean_size": 6.9}}}, {"quantity": "shift from free C4F6's C bonded to 2 C and F, in eV", "methods_and_checks": ["Plane-wave PAW DFT in VASP 6.6.1, as the difference of total energies with and without a core hole, corrected on a surface for the hole's periodic images. Each functional takes the same structure, which r²SCAN+rVV10 in our DFT code relaxed, mostly from a learned potential's proposal. Each element's binding energies are tied to one measured line, so the functionals' agreement on their size shows little, and it's their changes between members that test them. The runs have a frozen core, and on our test molecules r²SCAN's 2p shifts of Al, Si, P and S were on average 6 to 7% larger than all-electron PySCF's, by up to 0.6 eV, and some metals' were off by as large a share or more. A small shift whose initial- and final-state parts nearly cancel can be off by a larger one. A member with unlike atoms of an element gives the sort that its note names. Unless the quantity names an element, that atom can be of another element from one member to the next, as the one that binds comes first. Outside metals each face has its own zero, its vacuum level, so a change of binding energy between faces includes that of their potentials, and spectra wouldn't show it as it stands. Members can differ in their site and coverage, and their own records have the known errors."], "members": [{"member": "amorphous Al₂O₃ with 7.2 OH per nm²", "note": "1s of C in C4F6 (which has no bond to the surface), bonded to 2 C and F; counted from free C4F6's C bonded to 2 C and F; its sort is unchecked against measurements", "r²SCAN": -1.41, "HSE06": -1.42, "PBEsol": -1.46}, {"member": "amorphous SiO₂ with 4.1 OH per nm²", "note": "1s of C in C4F6 (which has no bond to the surface), bonded to 2 C and F; counted from free C4F6's C bonded to 2 C and F; its sort is unchecked against measurements", "r²SCAN": -0.76, "HSE06": -0.77, "PBEsol": -0.81}], "agreement": {"margin": 0.1, "all methods": {"on_each_member's_sign": {"agree": 2, "disagree": 0}, "on_each_pair's_order": {"agree": 1, "disagree": 0}}, "HSE06 against r²SCAN": {"on_each_member's_sign": {"agree": 2, "disagree": 0}, "on_each_pair's_order": {"agree": 1, "disagree": 0}, "mean_difference": -0.01, "mean_absolute_difference_as_percent_of_the_mean_size": 0.9, "mean_absolute_difference_in_changes_between_members_as_percent_of_their_mean_size": 0.0}, "PBEsol against r²SCAN": {"on_each_member's_sign": {"agree": 2, "disagree": 0}, "on_each_pair's_order": {"agree": 1, "disagree": 0}, "mean_difference": -0.05, "mean_absolute_difference_as_percent_of_the_mean_size": 4.6, "mean_absolute_difference_in_changes_between_members_as_percent_of_their_mean_size": 0.0}}}]}